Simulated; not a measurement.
{"formula": "CuZn2InSe4", "space_group": "I-42m", "property": "band gap under pressure", "method": {"name": "r²SCAN, from cells of slightly less and more volume with the shape and atoms relaxed, at 0 K", "program": "dft", "known_error": "In our tests of r²SCAN on nine mostly stiff crystals without moments, the gap's dE/d ln V was on average 1.0 eV from the measured one and its dE/dP 7 meV per GPa, though a soft crystal's error per GPa can be many times that."}, "notes": ["The remaining notes are on the crystal's structure and ground state.", "r²SCAN puts Cu's and Ag's filled d levels too high, so such a compound's gap is typically 0.6 to 1.1 eV too narrow, and can close."], "structure": {"cell": {"a": 5.734, "c": 11.498}, "sites": [["Cu", "2a", 0, 0, 0], ["Zn", "4d", 0, 0.5, 0.25], ["In", "2b", 0, 0, 0.5], ["Se", "8i", 0.2356, 0.2356, 0.1284]], "relaxed_in": "r²SCAN", "starting_structure": "a calculated one from the Materials Project"}, "values": {"gap_slope_with_pressure_meV_per_GPa": 57.5, "gap_slope_with_log_volume_eV": -3.65, "least_direct_gap_slope_with_log_volume_eV": -3.65, "hydrostatic_bulk_modulus_GPa": 63.5}, "ground_state": {"method": "r²SCAN", "program": "dft", "energy_above_hull_meV_per_atom": 5, "band_gap_eV": 0.71, "magnetic_order": "none"}, "notes_on_the_results": {"notes": ["With 2% less and more volume (steps of 0.02 in ln V), and the shape and atoms relaxed, the pressure changes by +1.33 and −1.21 GPa, which is a bulk modulus of 63.5 GPa. Each 1% of volume changes a by 0.34% and c by 0.32%.", "The r²SCAN gap changes by +73 meV when squeezed and by −72 meV when stretched, so dE/d ln V is −3.65 eV and dE/dP is 57.5 meV per GPa.", "The gap stays direct, so the least direct gap has nearly the same slope."]}, "run_times": {"this_property": ["r²SCAN relaxation in a fixed cell, 5 runs (8 atoms, 200 k-points): from 14 s (1 step) to 62 s (3 steps) on 4 vCPUs, summing to 2.2 min.", "r²SCAN single point with band energies, 3 runs (8 atoms, 147 k-points, bands at 37 k-points): 31 to 36 s each on 4 vCPUs (AMD EPYC), summing to 99 s.", "Together these used 15 vCPU-minutes."]}}